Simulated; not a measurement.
{"formula": "BaIrPd2In4", "space_group": "R-3m", "property": "Bader charges", "method": {"name": "r²SCAN, with Bader's analysis of the density", "program": "our DFT code", "known_error": "In our tests on over 100 crystals, our DFT code's and VASP's mean charges of an element differed by 0.01 e in the median, and by about 0.3 e at most, in perchlorates, where our DFT code's match a calculation with all the electrons."}, "notes": ["Sites are numbered by element in the order of the structure's list, and are given only where an element's atoms differ by 0.05 e or more.", "A Bader charge is not an oxidation state: in a salt it's usually smaller, and in an alloy it also counts how the atoms share the space.", "Our own script averages the atoms' charges, and gives any maximum of the density on a bond between two like atoms of a non-metal or metalloid to those atoms.", "Electrons between the atoms, as in an electride, count as an atom's unless the density has a maximum there.", "The values leave out spin–orbit coupling."], "values": {"mean_charges_e": {"Ba": 1.23, "Ir": -1.06, "Pd": -0.71, "In": 0.32}, "charges_of_unlike_sites_e": {"In1": 0.68, "In2": -0.05}, "mean_basin_volumes_Å3": {"Ba": 31.1, "Ir": 21.0, "Pd": 22.4, "In": 22.4}}, "structure": {"cell": {"a": 4.549, "c": 31.205}, "sites": [["Ba", "3a", 0, 0, 0], ["Ir", "3b", 0, 0, 0.5], ["Pd", "6c", 0, 0, 0.2264], ["In", "6c", 0, 0, 0.1359], ["In", "6c", 0, 0, 0.4095]], "relaxed_in": "r²SCAN", "starting_structure": "a calculated one from the Alexandria database"}, "ground_state": {"method": "r²SCAN", "program": "our DFT code", "energy_above_hull_meV_per_atom": 54, "magnetic_order": "none"}, "run_times": {"this_property": ["Our DFT code, r²SCAN single point with Bader charges (8 atoms, 578 k-points): 38 s on 4 vCPUs (AMD EPYC)."]}}